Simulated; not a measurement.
{"formula": "Cs2Pa2Se5", "space_group": "Cmce", "property": "Bader charges", "method": {"name": "r²SCAN+rVV10, with Bader's analysis of the density", "program": "our DFT code", "known_error": "In our tests on over 100 crystals, our DFT code's and VASP's mean charges of an element differed by 0.01 e in the median, and by about 0.3 e at most, in perchlorates, where our DFT code's match a calculation with all the electrons."}, "notes": ["A Bader charge is not an oxidation state: in a salt it's usually smaller, and in an alloy it also counts how the atoms share the space.", "Our own script averages the atoms' charges, and gives any maximum of the density on a bond between two like atoms of a non-metal or metalloid to those atoms.", "The values leave out spin–orbit coupling.", "The remaining notes are on the crystal's structure and ground state.", "Few compounds of Pa have been made, so a missing competing phase is likelier than usual.", "A partly filled 5f shell has several states in r²SCAN, and a calculation can end in one that is up to 0.1 eV per atom above the lowest, with another gap and another ranking of the magnetic orders.", "r²SCAN puts the filled 5f levels of protactinium too high and the empty ones too low, so the real gap may be much wider than r²SCAN's.", "The ground state's band edges weren't searched for again with spin–orbit coupling, so its gap with that may be too wide. The ground state's two gaps alone don't show whether spin–orbit coupling has inverted the bands.", "With spin–orbit coupling a gap in r²SCAN+rVV10 is usually too narrow, unless the bands are inverted, so it needn't be nearer the real one than the gap without.", "r²SCAN+rVV10 can choose the wrong magnetic order, or give one to a crystal that really has none."], "caution": "The crystal's structure or ground state is in some doubt; see the notes after the results.", "structure": {"cell": {"a": 17.328, "b": 8.009, "c": 8.019}, "sites": [["Cs", "8d", 0.2088, 0, 0], ["Pa", "8f", 0, 0.1507, 0.3359], ["Se", "4a", 0, 0, 0], ["Se", "16g", 0.1052, 0.1466, 0.6456]], "relaxed_in": "r²SCAN+rVV10", "starting_structure": "a calculated one from the Alexandria database"}, "values": {"mean_charges_e": {"Cs": 0.77, "Pa": 2.04, "Se": -1.12}, "mean_basin_volumes_Å3": {"Cs": 37.5, "Pa": 20.7, "Se": 32.4}}, "ground_state": {"method": "r²SCAN+rVV10", "program": "our DFT code", "energy_above_hull_meV_per_atom": 0, "magnetic_order": "antiferromagnetic"}, "notes_on_the_results": {"notes": ["The remaining notes are on the crystal's structure and ground state.", "The ground state's moments on protactinium are the spins alone, without the orbital moments that spin–orbit coupling brings. The real moments on protactinium, and their order, may be quite different, or they may vanish.", "Against the structure on which the magnetic orders were first compared, the lowest one's relaxation shifts atoms by up to 0.08 Å."]}, "run_times": {"this_property": ["Our DFT code, r²SCAN+rVV10 single point with Bader charges (36 atoms, 48 k-points, spin-polarised): 5.1 min on 16 vCPUs (Intel Xeon)."]}}